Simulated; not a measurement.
{"formula": "Ba2EuBiO6", "space_group": "P-1", "property": "relaxed structure and formation energy", "method": {"name": "r²SCAN", "program": "dft", "known_error": "On oxides and halides in our tests, it missed measured formation enthalpies by 0.07 eV per atom and volumes by 1% on average. Its competing phases and elements may have used any of our builds. Put on one zero, their energies agreed within 0.13 meV per atom in nine of ten, but about one magnetic run in fifty ended in another state."}, "notes": ["A learned potential took the relaxation's first steps, and DFT finished it. No distortion of lower symmetry was looked for, except any that an order of spins or orbitals brings, so the crystal may be unstable against one.", "The values with spin–orbit coupling rest on a further run, with no atom moved and the spins started along c. All the others leave it out. In our tests on four compounds of Pb, formation energies lay 0.12 eV per atom below measured enthalpies on average without the coupling, and 0.03 below with it.", "The hull is built from a list of measured and predicted phases of these elements, in the same method. Most of those were relaxed by a learned potential and then loosely by DFT, which in a few left the potential's cell as it was.", "Without spin–orbit coupling, which lowers free atoms of Tl, Pb, Bi and Po, the cohesive energy is too high.", "A label such as O1 counts that element's sites, in the structure's order.", "The crystal's structure is within 0.1 Å of space group R-3.", "r²SCAN puts Eu's filled 4f levels too high, which narrows the gap of a compound of divalent Eu or closes it, and its volume can be 5% too small. It also binds trivalent Eu too weakly, by about 0.6 eV for each Eu atom beyond its usual error, in our test against measurement.", "Its gap is called direct or indirect in the zone of the magnetic cell, which is twice as large as the crystal's primitive cell and folds its bands.", "Beside the open 4f shell of trivalent Ce, Eu or Yb, the gap in r²SCAN usually opens at the 4f levels, and was 4 to 8 times too narrow in our tests on five oxides.", "r²SCAN can choose the wrong magnetic order, or give one to a crystal that really has none."], "caution": "Some of these results are doubtful; see the notes after them.", "values": {"formation_energy_eV_per_atom": -2.475, "energy_above_hull_meV_per_atom": 0, "cohesive_energy_eV_per_atom": 5.03, "band_gap_eV": 0.5, "gap_is_direct": false, "least_direct_gap_eV": 0.63, "density_g_per_cm3": 7.47, "volume_Å3_per_atom": 16.27, "magnetic_order": "antiferromagnetic", "kind_of_order_is_decided_in_this_method": false, "net_moment_μB_per_formula_unit": 0.0, "formation_energy_with_spin_orbit_eV_per_atom": -2.436, "band_gap_with_spin_orbit_eV": 0.46, "dimensions_of_bonding": 3, "is_polar": false, "nearest_neighbours_Å": {"Bi–O": 2.11, "Eu–O": 2.28, "Ba–O": 2.75}, "neighbours": {"Ba": "12 O at 2.75 to 3.42 Å [distorted BaO₁₂ cuboctahedron]", "Eu": "6 O at 2.28 Å [EuO₆ octahedron]", "Bi": "6 O at 2.11 Å [BiO₆ octahedron]", "O1": "1 Bi at 2.11 Å, 1 Eu at 2.28 Å and 4 Ba at 2.76 to 3.41 Å", "O2": "1 Bi at 2.11 Å, 1 Eu at 2.28 Å and 4 Ba at 2.76 to 3.41 Å", "O3": "1 Bi at 2.11 Å, 1 Eu at 2.28 Å and 4 Ba at 2.75 to 3.42 Å"}, "shortest_distances_of_other_pairs_Å": {"Ba–Bi": 3.69, "Ba–Eu": 3.73}, "lowest_mixture_of_other_formulas": [{"formula": "Ba4Bi2O9", "space_group": "P-1", "share_of_atoms": 0.75, "formation_energy_eV_per_atom": -2.152, "structure_is_by_analogy": true}, {"formula": "Eu2O3", "space_group": "Ia-3", "share_of_atoms": 0.25, "formation_energy_eV_per_atom": -3.137}], "energy_above_that_mixture_meV_per_atom": -77}, "structure": {"cell": {"a": 6.092, "b": 6.095, "c": 6.096, "alpha": 60.7, "beta": 60.76, "gamma": 60.71}, "sites": [["Ba", "2i", 0.2509, 0.2511, 0.2519], ["Eu", "1a", 0, 0, 0], ["Bi", "1h", 0.5, 0.5, 0.5], ["O", "2i", 0.207, 0.3126, 0.7337], ["O", "2i", 0.2604, 0.7925, 0.6877], ["O", "2i", 0.315, 0.7376, 0.2049]], "relaxed_in": "r²SCAN", "before_relaxation": {"source": "a guess, made by putting other elements into another crystal's structure, and relaxing or resizing it with learned potentials", "space_group": "C2/m", "cell": {"a": 10.584, "b": 6.127, "c": 6.165, "beta": 125.21}, "sites": [["Ba", "4i", 0.2486, 0, 0.7445], ["Eu", "2a", 0, 0, 0], ["Bi", "2d", 0, 0.5, 0.5], ["O", "4i", 0.2598, 0, 0.1959], ["O", "8j", 0.0341, 0.2577, 0.2945]]}}, "notes_on_the_results": {"notes": ["The crystal's relaxation began in space group C2/m with 10 atoms in the primitive cell, and didn't keep that symmetry.", "Through its 12 O, Ba shares faces with 6 Ba, 4 Eu and 4 Bi, and corners with 12 Ba. Through its 6 O, Eu shares faces with 8 Ba, and corners with 6 Bi. Through its 6 O, Bi shares faces with 8 Ba, and corners with 6 Eu.", "The formation energy is relative to bcc Ba, distorted bcc Eu (antiferromagnetic in r²SCAN), rhombohedral Bi and O₂ molecules.", "Another structure of this formula, one built by analogy with a form of Ba₂NdBiO₆, in space group C2/m, is level with the crystal, and has nearly the same volume.", "Its Eu has a moment of about 6 μB, which marks it as trivalent, or nearly so. The real trivalent ion has no moment in its ground state, since its orbital moment, which is left out here, cancels its spin. r²SCAN also puts its one empty majority-spin 4f level at or just above the Fermi level, which closes any real gap or makes it far too narrow.", "The magnetic order is undecided, since the lowest states are too close to rank with confidence.", "The gap depends on the order: in r²SCAN and on the same k-points, another state, with a net moment of 6.0 μB per formula unit, has a gap that is 0.18 eV narrower.", "Spin–orbit coupling changes the gap by at most a third, and on average narrows the direct gaps by under a third of the least one, so the bands are taken not to be inverted by it."]}, "run_times": {"relaxation_and_ground_state": ["The learned potential PET-OMat, first guess at the structure, which DFT may not use (10 atoms): 7 s on 4 vCPUs (Intel Xeon).", "r²SCAN single point, 6 runs (spin-polarised): from 18 s (10 atoms, 60 k-points) to 47 s (20 atoms, 36 k-points, light settings) on 4 vCPUs (Intel Xeon), summing to 3.7 min.", "r²SCAN single point, 6 runs (spin-polarised): from 14 s (40 atoms, 16 k-points, light settings) to 34 s (20 atoms, 108 k-points) on 16 vCPUs, summing to 1.9 min.", "r²SCAN relaxation, 2 runs (spin-polarised): 17 s (10 atoms, 5×5×5 k-mesh, 6 steps) and 49 s (20 atoms, 75 k-points, 9 steps) on 16 vCPUs (Intel Xeon).", "r²SCAN single point, 3 runs (20 atoms, 108 k-points, spin-polarised): 81 s to 2.7 min each on 4 vCPUs (Intel Xeon), summing to 6.4 min.", "r²SCAN relaxation (20 atoms, 75 k-points, spin-polarised, 2 steps): 48 s on 16 vCPUs (Intel Xeon).", "r²SCAN single point with band energies, 3 runs (20 atoms, spin-polarised): from 18 s (32 k-points, bands at 12 k-points) to 1.9 min (108 k-points, bands at 260 k-points) on 16 vCPUs (Intel Xeon), summing to 2.8 min.", "r²SCAN+SOC single point with band energies, 2 runs (20 atoms, 32 k-points): 56 s (bands at 12 k-points) and 95 s (with a search for the band edges over many further k-points) on 16 vCPUs (Intel Xeon).", "Together these used 3.1 vCPU-hours."]}}